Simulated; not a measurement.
{"formula": "SnBSe3", "space_group": "P1", "property": "band gap under pressure", "method": {"name": "r²SCAN+rVV10, from cells of slightly less and more volume with the shape and atoms relaxed, at 0 K", "program": "dft", "known_error": "In our tests of r²SCAN on nine mostly stiff crystals without moments, the gap's dE/d ln V was on average 1.0 eV from the measured one and its dE/dP 7 meV per GPa, though a soft crystal's error per GPa can be many times that."}, "notes": ["The slopes leave out spin–orbit coupling, which can change them."], "caution": "The crystal's structure or ground state is in some doubt; see the notes after the results.", "values": {"gap_slope_with_pressure_meV_per_GPa": -195, "gap_slope_with_log_volume_eV": 4.21, "least_direct_gap_slope_with_log_volume_eV": 4.19, "hydrostatic_bulk_modulus_GPa": 21.6}, "structure": {"cell": {"a": 6.45, "b": 6.725, "c": 6.816, "alpha": 97.11, "beta": 115.79, "gamma": 105.38}, "sites": [["Sn", "1a", 0, 0, 0], ["Sn", "1a", 0.4693, 0.5742, 0.3275], ["B", "1a", 0.3356, 0.3229, 0.8059], ["B", "1a", 0.8563, 0.3913, 0.7719], ["Se", "1a", 0.0042, 0.6631, 0.6865], ["Se", "1a", 0.4182, 0.654, 0.8976], ["Se", "1a", 0.4679, 0.2164, 0.0933], ["Se", "1a", 0.4722, 0.2446, 0.5972], ["Se", "1a", 0.9563, 0.1648, 0.6336], ["Se", "1a", 0.9803, 0.4548, 0.1128]], "relaxed_in": "r²SCAN+rVV10", "starting_structure": "a calculated one from the Alexandria database"}, "ground_state": {"method": "r²SCAN+rVV10", "program": "dft", "energy_above_hull_meV_per_atom": 121, "band_gap_eV": 0.91, "band_gap_with_spin_orbit_eV": 0.87, "magnetic_order": "none"}, "notes_on_the_results": {"notes": ["With 2% less and more volume (steps of 0.02 in ln V), and the shape and atoms relaxed, the pressure changes by +0.46 and −0.40 GPa, which is a bulk modulus of 21.6 GPa. Each 1% of volume changes a by 0.11%, b by 0.38% and c by 0.36%, and the angles too.", "The r²SCAN+rVV10 gap changes by −86 meV when squeezed and by +83 meV when stretched, so dE/d ln V is 4.21 eV and dE/dP is −195.0 meV per GPa.", "The least direct gap changes by −84 meV when squeezed and by +83 meV when stretched, so its dE/d ln V is 4.19 eV and its dE/dP is −194.1 meV per GPa.", "The remaining notes are on the crystal's structure and ground state.", "At its size, the gap in r²SCAN+rVV10 is typically 20 to 40% too narrow, by our tests, and can be under half the real one."]}, "run_times": {"this_property": ["r²SCAN+rVV10 relaxation in a fixed cell, 11 runs (10 atoms, 180 k-points): from 25 s (3 steps) to 58 s (7 steps) on 16 vCPUs (AMD EPYC), summing to 8.1 min.", "r²SCAN+rVV10 single point with band energies, 3 runs (10 atoms): from 13 s (48 k-points, bands at 79 k-points) to 16 s (100 k-points, bands at 78 k-points) on 16 vCPUs (AMD EPYC), summing to 43 s.", "Together these used 2.4 vCPU-hours."]}}